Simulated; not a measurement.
{"fragment": "Ta(CH3O)3N", "formula": "TaC3H9NO3", "face": "ε-TaN(10-11)", "about": "Part of a network of reactions for the thermal atomic layer deposition of TaN on itself. The slab was cut from the crystal at rev-vdW-DF2's lattice (a = 5.210, c = 2.913 Å), and is 9.2 Å thick, with its lowest 58% of atoms held and N outermost. In rev-vdW-DF2 it had the lowest surface energy of 12 endings with the film's own formula, of 4 low-index faces that aren't polar, each in its smallest cell. In rev-vdW-DF2's tests of this slab with Cl, CO and an adatom, a finer k-mesh than the energies' moved an energy of adsorption by up to 0.02 eV (0.7%), a wider cell (where the site was the same) by 0.006 eV (0.3%), and more held layers by 0.03 eV (1.1%), where the percentages are of those energies' mean size. Vibrations are taken on a rigid slab, so by the reduced mass the stretch of a bond to one of its N, other than H's, can be a quarter or more too low. The film is taken to be this form of the crystal, though it may grow in another, or be amorphous.", "method": "Plane-wave PAW DFT. rev-vdW-DF2 made the structures and vibrations, from starts that learned potentials proposed, and r²SCAN+rVV10, optB88-vdW and RPBE are single points on those structures. optB88-vdW is close kin to rev-vdW-DF2, so their agreement shows little, and RPBE has no dispersion, so it binds large fragments too weakly. A star marks what is adsorbed. Each fragment is alone in its cell on a clean face, where a film that grows is crowded and rough. Energies are electronic, with no zero-point energy unless they say so. The slab is Ta48N48, with its lowest 56 atoms held, in a cell of 1.12 nm² by 27.5 Å, with a dipole correction. Its k-mesh is 2×2 shifted for structures and 3×3 shifted for energies, which are extrapolated from a Gaussian smearing of 0.2 eV. Each energy had a search for lower electronic states. rev-vdW-DF2's also tested for a magnet, and the other methods have spin only where it found one. Free molecules and solids were relaxed in rev-vdW-DF2 too, in cells and meshes of their own, and each method has one cutoff for them and the slab. Atoms count as bonded within 1.22 times the sum of their covalent radii plus 0.1 Å, and hollows of different stacking aren't told apart. Wavenumbers are with the slab held still, so by the reduced mass the stretch of a bond to one of its atoms is too low, by up to about half where that atom is much the lighter.", "search": "The learned potential PET-MAD relaxed 112 starts, which were made by docking it at random sites. It then tried 96 changes to the lowest. Another learned potential relaxed 144 more starts. DFT relaxed 5 of the proposed structures.", "known_errors": ["Against 9 binding energies of H, O and small molecules on Ru, Rh and Ir, derived from measurements, the mean absolute error was 0.33 eV (29% of the mean size) in rev-vdW-DF2, 0.49 (43%) in r²SCAN+rVV10, 0.33 (29%) in optB88-vdW and 0.29 (25%) in RPBE. In rev-vdW-DF2, all of them were too strong. RPBE's error is mostly that of NH₃ and two alkanes, which it binds too weakly or not at all. In rev-vdW-DF2, 7 differences between them of over 0.2 eV (0.61 on average) were 25% off, and 100% had the right sign. So rev-vdW-DF2 missed our pass mark (0.2 eV and 25%, with differences under 50% off and 85% right in sign). Trends between faces are barely tested. No measured case had a halogen, a precursor or a large ligand, or was on Mo or a compound.", "In all 26 whole reactions that were checked against tabulated enthalpies (of metal halides, carbonyls and RuO₄), all four methods put the way from the gaseous precursor to the film too far uphill, by a mean 1.6 to 1.9 eV a molecule (47% to 57% of the mean size). Their spread doesn't show this error, and how it's shared among the steps is unknown.", "A random 75 early fragments were searched again, about three times as hard and from another seed. In rev-vdW-DF2 that found a state over 0.1 eV lower (3% of a mean formation energy) in 6 of them, by at most 0.8 eV. The larger ones among them had had about 50 to 65 starts on PET-MAD, where later ones have 112."], "first_starts_that_became_something_else_on_PET-MAD": {"Ta(CH3O)2N* + CH3O*": 18}, "formation_energy_eV": {"reaction": "Ta(solid) + 3 CH4(g) + 3 H2O(g) + NH3(g) → Ta(CH3O)3N* + 6 H2(g)", "rev-vdW-DF2": -3.38, "r²SCAN+rVV10": -3.49, "optB88-vdW": -3.92, "RPBE": -0.83, "range": "3.09 eV, 106% of their mean size (0.54 eV without RPBE)", "signs": "agree"}, "in_rev-vdW-DF2": {"bonded": "Ta to 2 N and 4 Ta; O to 1 Ta (×2); N to 2 Ta", "bonds_to_the_slab_Å": {"Ta1–N(s)": [2.13, 2.2], "Ta1–Ta(s)": [2.73, 3.28, 3.43, 3.58], "O11–Ta(s)": [2.23], "O16–Ta(s)": [2.07], "N17–Ta(s)": [2.05, 2.18]}, "own_bonds_Å": {"Ta1–O6": 1.91, "C2–O6": 1.41, "Ta1–O11": 2.07, "C7–O11": 1.43, "Ta1–O16": 2.26, "C12–O16": 1.44, "Ta1–N17": 1.94}, "bader_charge_e": -0.79, "bader_charges_e": {"Ta1": 2.55, "C2": 0.53, "O6": -1.13, "C7": 0.48, "O11": -1.18, "C12": 0.46, "O16": -1.2, "N17": -1.45}, "work_function_eV": {"clean": 4.28, "with_it": 3.39}, "d_band_centre_of_the_bonded_atoms_when_clean_eV": 0.92, "largest_move_of_a_slab_atom_Å": 0.14, "wavenumbers_cm-1": "43 48 57 78 80 92 103 111 143 150 157 170 184 190 203 239 287 321 386 408 427 474 518 717 988 1024 1088 1127 1128 1134 1145 1149 1150 1407 1412 1422 1423 1437 1440 1442 1443 1443 2893 2905 2915 2963 2967 2983 2987 2993 3008", "poses_and_their_eV_above_it_on_the_structures_mesh": [["Ta to 2 N and 4 Ta; O to 1 Ta (×2); N to 2 Ta", 0.0], ["Ta to 1 N and 2 Ta; O to 1 Ta; N to 2 Ta", 0.16]], "structure_Å": "Ta1 0.00 0.00 1.16; C2 -1.50 -0.90 3.75; H3 -1.32 -0.62 4.80; H4 -2.43 -0.41 3.41; H5 -1.63 -1.99 3.70; O6 -0.41 -0.50 2.96; C7 1.00 2.69 2.44; H8 1.08 2.12 3.38; H9 1.88 3.36 2.35; H10 0.08 3.30 2.45; O11 1.00 1.80 1.33; C12 2.80 -1.26 2.48; H13 3.34 -2.19 2.22; H14 3.53 -0.51 2.84; H15 2.06 -1.47 3.27; O16 2.13 -0.76 1.32; N17 -1.63 0.89 0.59; Ta(s) -1.22 -0.14 -1.28; Ta(s) 0.77 -2.82 -0.90; Ta(s) 0.81 2.51 -0.78; N(s) 0.87 0.42 -0.83; Ta(s) 3.02 -0.18 -0.46; N(s) -0.66 -1.74 0.12; Ta(s) -2.38 2.47 -0.48"}, "run_times": ["a search for a fragment's poses with the learned potential PET-MAD (113 atoms): 1,703 s on 16 vCPUs (Intel Xeon).", "relaxations with a learned potential, and not DFT (113 atoms): 46 s on one shared H100.", "rev-vdW-DF2 relaxation of a slab, 6 runs (96 to 113 atoms): 72 to 1,440 s each on 16 vCPUs (AMD EPYC, Intel Xeon).", "rev-vdW-DF2 single point on a slab, with a search for lower electronic states, 3 runs (96 to 113 atoms): 88 to 1,614 s each on 16 vCPUs (AMD EPYC, Intel Xeon).", "r²SCAN+rVV10 single point on a slab, with a search for lower electronic states, 2 runs (96 to 113 atoms): 280 to 620 s each on 16 vCPUs (AMD EPYC, Intel Xeon).", "optB88-vdW single point on a slab, with a search for lower electronic states, 2 runs (96 to 113 atoms): 127 to 303 s each on 16 vCPUs (Intel Xeon).", "RPBE single point on a slab, with a search for lower electronic states, 2 runs (96 to 113 atoms): 103 to 132 s each on 16 vCPUs (AMD EPYC, Intel Xeon).", "rev-vdW-DF2 force constants of an adsorbate by finite differences in the DFT code, 3 runs (113 atoms): 1,258 to 2,596 s each on 16 vCPUs (AMD EPYC, Intel Xeon)."]}